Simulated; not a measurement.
{"formula": "YPt2Au", "space_group": "P4/mmm", "property": "Bader charges", "method": {"name": "r²SCAN, with Bader's analysis of the density", "program": "our DFT code", "known_error": "In our tests on over 100 crystals, our DFT code's and VASP's mean charges of an element differed by 0.01 e in the median, and by about 0.3 e at most, in perchlorates, where our DFT code's match a calculation with all the electrons."}, "notes": ["A Bader charge is not an oxidation state: in a salt it's usually smaller, and in an alloy it also counts how the atoms share the space.", "Our own script averages the atoms' charges, and gives any maximum of the density on a bond between two like atoms of a non-metal or metalloid to those atoms.", "Electrons between the atoms, as in an electride, count as an atom's unless the density has a maximum there.", "The values leave out spin–orbit coupling."], "values": {"mean_charges_e": {"Y": 1.83, "Pt": -0.68, "Au": -0.46}, "mean_basin_volumes_Å3": {"Y": 12.5, "Pt": 19.9, "Au": 19.1}}, "structure": {"cell": {"a": 4.202, "c": 4.036}, "sites": [["Y", "1a", 0, 0, 0], ["Pt", "2e", 0, 0.5, 0.5], ["Au", "1c", 0.5, 0.5, 0]], "relaxed_in": "r²SCAN", "starting_structure": "a calculated one from the Alexandria database"}, "ground_state": {"method": "r²SCAN", "program": "our DFT code", "energy_above_hull_meV_per_atom": 16, "magnetic_order": "none"}, "run_times": {"this_property": ["Our DFT code, r²SCAN single point with Bader charges (4 atoms, 2,816 k-points): 19 s on 4 vCPUs (AMD EPYC)."]}}